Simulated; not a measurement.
{"formula": "Cu2CdGeSe4", "space_group": "I-42m", "property": "point defect", "of": {"defect": "Se vacancy"}, "method": {"name": "HSE06 supercell at one k-point, with the atoms held where r²SCAN left them after a search in PBEsol, and corrected for its size", "program": "VASP 6.6.1, with our DFT code for the band gap and the permittivities, and pydefect 0.10.1 for the correction", "known_error": "Seven anion vacancies' levels were 0.5 eV from measured ones on average."}, "notes": ["VASP then ran HSE06 on one of the defect's structures and on the perfect cell, with the atoms held. Those are the states that were stable in r²SCAN or might become so, and the hybrid hasn't tested any other charge. The valence-band top is the perfect cell's highest level, moved by r²SCAN's step from its k-point to the true top, and the gap of 0.8 eV is HSE06's by our DFT code.", "The remaining notes are on the crystal's structure and ground state.", "r²SCAN puts Cu's and Ag's filled d levels too high, so such a compound's gap is typically 0.6 to 1.1 eV too narrow, and can close."], "caution": "Some of these results are doubtful; see the notes after them.", "structure": {"cell": {"a": 5.773, "c": 11.081}, "sites": [["Cu", "4d", 0, 0.5, 0.25], ["Cd", "2a", 0, 0, 0], ["Ge", "2b", 0, 0, 0.5], ["Se", "8i", 0.2307, 0.2307, 0.3648]], "relaxed_in": "r²SCAN", "starting_structure": "a calculated one from the Materials Project"}, "values": {"host_band_gap_eV": 0.85, "stable_charges": [0], "further_charges_may_be_stable": true, "transition_levels": []}, "ground_state": {"method": "r²SCAN", "program": "our DFT code", "energy_above_hull_meV_per_atom": 3, "magnetic_order": "none"}, "notes_on_the_results": {"notes": ["Charges from +2 to 0 were calculated, in a supercell of 48 atoms whose images lie 10.7 Å apart. There, at one mean-value k-point, away from Γ, VASP relaxed six defect structures with PBEsol, and then, with r²SCAN, the best at each charge that the defect held. A relaxation stops, often at its first step in the second functional, once it is predicted to gain under 4 meV more in the first or 8 meV in the second, and that gain is counted. One that runs out of steps may have up to 50 meV left. The size correction (after Kumagai and Oba) uses a static permittivity of 13.2 to 13.5 by axis, from our DFT code's perturbation theory with r²SCAN. That functional gives this crystal a direct gap of only 0.16 eV, so the permittivity is a rough one, from a coarse k-mesh that avoids the points of high symmetry.", "The defect is neutral at every Fermi level, with no level found in the gap. No positive state was found to be stable in the gap. No negative state was found to be stable in the gap.", "Counting from the valence-band top, the study from r²SCAN's energies, in the same gap, has no level in the gap.", "At a charge of 0, its 2 nearest Cu (at first 2.41 Å away) move about 0.6 Å outwards, its nearest Ge (at first 2.41 Å away) moves about 0.45 Å inwards, and its nearest Cd (at first 2.66 Å away) moves about 0.5 Å outwards.", "No run was made at a negative charge, since the search stops where PBEsol shows no level of the defect's own for more electrons, so such a state isn't ruled out.", "The remaining notes are on the crystal's structure and ground state.", "An estimate puts this formula's other structure higher. It rests on a stored DFT result in our DFT code's r²SCAN+rVV10, shifted by a fit to the scale of our DFT code's r²SCAN. Only the shift depends on a structure that a learned potential relaxed."]}, "run_times": {"this_property": ["Our DFT code, r²SCAN single point (8 atoms, 75 k-points): 8 s on 4 vCPUs (AMD EPYC).", "Our DFT code, HSE06 single point with band energies, 2 runs (8 atoms, 75 k-points): 41 s (bands at 1 k-point) and 57 s (bands at 3 k-points) on 16 vCPUs (AMD EPYC).", "Our DFT code, HSE06 single point (8 atoms, 75 k-points): 34 s on 16 vCPUs (AMD EPYC).", "Our DFT code, r²SCAN single point with band energies (8 atoms, 5×5×5 k-mesh, bands at 4 k-points): 15 s on 4 vCPUs (AMD EPYC).", "Our DFT code, r²SCAN DFPT permittivity and Born charges with their ground state (8 atoms, 75 k-points): 18 min on 4 vCPUs (AMD EPYC).", "Our DFT code, r²SCAN DFPT Γ-point phonons with their ground state (8 atoms, 75 k-points): 13 min on 16 vCPUs (AMD EPYC).", "pydefect, finite-size charge corrections, 3 runs: 2 s each on 4 vCPUs (AMD EPYC), summing to 6 s.", "Its runs, timed or not, include those on the perfect crystal, and the semilocal search for the defect's structures."]}}